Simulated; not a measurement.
{"formula": "Au6InAl", "space_group": "C2/m", "property": "Bader charges", "method": {"name": "r²SCAN, with Bader's analysis of the density", "program": "our DFT code", "known_error": "In our tests on over 100 crystals, our DFT code's and VASP's mean charges of an element differed by 0.01 e in the median, and by about 0.3 e at most, in perchlorates, where our DFT code's match a calculation with all the electrons."}, "notes": ["Sites are numbered by element in the order of the structure's list, and are given only where an element's atoms differ by 0.05 e or more.", "A Bader charge is not an oxidation state: in a salt it's usually smaller, and in an alloy it also counts how the atoms share the space.", "Our own script averages the atoms' charges, and gives any maximum of the density on a bond between two like atoms of a non-metal or metalloid to those atoms.", "Electrons between the atoms, as in an electride, count as an atom's unless the density has a maximum there.", "The values leave out spin–orbit coupling."], "structure": {"cell": {"a": 7.267, "b": 7.162, "c": 6.49, "beta": 120.68}, "sites": [["Au", "4i", 0.2224, 0, 0.5269], ["Au", "8j", 0.1035, 0.2812, 0.7552], ["In", "2a", 0, 0, 0], ["Al", "2b", 0, 0.5, 0]], "relaxed_in": "r²SCAN", "starting_structure": "a calculated one from the Alexandria database"}, "values": {"mean_charges_e": {"Au": -0.48, "In": 0.92, "Al": 1.96}, "charges_of_unlike_sites_e": {"Au1": -0.35, "Au2": -0.54}, "mean_basin_volumes_Å3": {"Au": 20.4, "In": 15.7, "Al": 6.8}}, "ground_state": {"method": "r²SCAN", "program": "our DFT code", "energy_above_hull_meV_per_atom": 49, "magnetic_order": "none"}, "run_times": {"this_property": ["Our DFT code, r²SCAN single point with Bader charges (8 atoms, 600 k-points): 13 s on 16 vCPUs (AMD EPYC)."]}}